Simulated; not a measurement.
{"step": "SiH3N(CH3)2* → N(CH3)2* + SiH3*", "covered_by": "Rh*, 32 in the cell, or 20.2 a nm²", "face": "MnP-type RhSi(011)", "about": "Part of a network of reactions for the thermal atomic layer deposition of RhSi on itself. The slab was cut from the crystal at rev-vdW-DF2's lattice (a = 5.570, b = 3.107, c = 6.393 Å), and is 7.0 Å thick, with its lowest 50% of atoms held and Si outermost. In rev-vdW-DF2 it had the lowest surface energy of 38 endings of 9 low-index faces that aren't polar, each in its smallest cell, at chemical potentials midway between those of the film's equilibria with its two neighbouring solids. In rev-vdW-DF2's tests of this slab with Cl, CO and an adatom, a finer k-mesh than the energies' moved an energy of adsorption by up to 0.02 eV (1.2%), and more held layers by 0.05 eV (3.8%), where the percentages are of those energies' mean size. The film is taken to be this form of the crystal, though it may grow in another, or be amorphous.", "method": "Plane-wave PAW DFT in our DFT code. rev-vdW-DF2 made the structures and vibrations, from starts that learned potentials proposed, and r²SCAN+rVV10, optB88-vdW and RPBE are single points on those structures. optB88-vdW is close kin to rev-vdW-DF2, so their agreement shows little. RPBE has no dispersion, so it binds large fragments too weakly, to the slab and to each other. A star marks what is adsorbed. Energies are electronic, with no zero-point energy unless they say so. PET-MAD ran with D3 dispersion. The slab is Rh48Si48, with its lowest 48 atoms held, in a cell of 1.58 nm² by 27.5 Å, with a dipole correction. Its k-mesh is 2×2 shifted for structures and 2×2 shifted for energies, which are extrapolated from a Gaussian smearing of 0.2 eV. Each energy had a search for lower electronic states. rev-vdW-DF2's also tested for a magnet, and the other methods have spin only where it found one. In a bond or a structure the slab's atoms are marked (s) and the layer's (l), and z is from the slab's highest atom under the layer alone. Atoms count as bonded within 1.22 times the sum of their covalent radii plus 0.1 Å, and hollows of different stacking aren't told apart. Wavenumbers are with the slab held still, so by the reduced mass the stretch of a bond to one of its atoms is too low, by up to about half where that atom is much the lighter. The layer is held still too, so the stretch of a heavy atom's bond to one of its light atoms can be several times too low. The layer serves as the surface. Its atoms stay near their places in the lowest arrangement found in which all touch the slab, and none of the slab's moves by over about 1.8 Å. Each energy is taken against that layer alone. Whatever the equation names is added to the whole layer. Whether such a layer would form, or last at a process's temperature, isn't tested here. Each reactant and product is at its lowest found, in a cell of its own with the whole layer. But SiH3N(CH3)2* was sought by landing the free molecule, so a lower form may lie behind a barrier. A path may pass through such a form, and the values still count from the given one.", "the_layer_alone_in_rev-vdW-DF2": {"copies_by_their_bonds": {"Rh to 4 Rh and 2 Si": 8, "Rh to 1 Rh and 2 Si": 8, "Rh to 1 Si": 8, "Rh to 1 Rh and 1 Si": 8}, "contacts_of_bonding_length_between_copies": {"Rh–Rh": 96}, "it_rebuilds_the_face": "It moves atoms of the slab by up to about 0.8 Å."}, "search": "The learned potential PET-MAD began 36 scans and 80 guesses with the bonds half made, and refined the lowest. DFT tried 4 of its lowest paths, and a lower one may exist. Moves between sites are taken to be faster than the step.", "known_errors": ["Against 15 barriers of small molecules on Ru, Rh, Ir and NiAl, derived from measurements (three are those of functionals that match molecular beams, one of them RPBE), the mean absolute error was 0.41 eV (46% of the mean size) in rev-vdW-DF2, 0.50 (55%) in r²SCAN+rVV10, 0.35 (39%) in optB88-vdW and 0.16 (18%) in RPBE. On average rev-vdW-DF2 put the 7 from the gas 0.56 eV (77%) too low, the 5 splittings on the surface 0.29 eV (31%) too low and the 3 recombinations 0.28 eV (22%) too high. In rev-vdW-DF2, 29 differences between them of over 0.2 eV (0.87 on average) were 58% off, and 86% had the right sign. So rev-vdW-DF2 missed our pass mark (0.2 eV and 25%, with differences under 50% off and 85% right in sign). RPBE met it. Trends between faces are barely tested. No measured case had a halogen, a precursor or a large ligand, or was on Mo or a silicide.", "That check is of clean faces. Among spectators only two values were checked, water's binding among O on Ru and CO's barrier to burning among O on Rh (with 0.44 of a layer, against the measured 0.5), and the mean absolute error was 0.18 eV (20% of the mean size) in rev-vdW-DF2, 0.33 (37%) in r²SCAN+rVV10, 0.18 (21%) in optB88-vdW and 0.27 (30%) in RPBE. These are too few for a pass.", "A lower arrangement may exist. A fragment that is no step's reactant has seldom had such a start.", "Of 161 random states and tops on covered faces, a search twice as long from another seed found one lower by over 0.1 eV for 29 (18%), by 1.12 eV at most, and only a higher one for 25. It found one for 1 of the 2 that had none.", "In 14 random cases with no spin in the narrower cells, VASP's r²SCAN+rVV10 gave the saddles' heights over their two ends within 0.008 eV of this program's on average (1.0% of their mean size), and 0.04 eV at worst."], "outcome": "On the lowest proposed path DFT couldn't converge this step's saddle, so the barrier is only an estimate, which may be too high or too low. The top is no stationary point: DFT relaxed it with its reacting coordinates held where PET-MAD's path was highest, and with springs on any other bond within the adsorbate that was about to part. ", "top_above_the_free_molecule_eV": {"clean": {"rev-vdW-DF2": -1.07, "r²SCAN+rVV10": -1.2, "optB88-vdW": -1.07, "RPBE": 0.11}}, "in_rev-vdW-DF2": {"apart": {"SiH3*": "Si to 3 Rh; H to 1 Rh (×2)"}, "at_the_top": {"bonds_to_the_slab_Å": "none, and the nearest contact is 2.16 Å", "own_bonds_Å": {"C1–N5": 1.43, "N5–C6": 1.43, "C6–H7": 1.14, "N5–Si10": 1.73, "Si10–H11": 1.49, "Si10–H12": 1.5, "Si10–H13": 1.49}, "bader_charge_e": 0.09, "bader_charges_e": {"C1": 0.34, "N5": -1.44, "C6": 0.36, "Si10": 2.77}, "work_function_eV": {"the_layer_alone": 5.11, "with_it": 4.76}, "wavenumbers_cm-1": "55i 28 36 54 65 78 95 194 269 274 302 366 662 670 697 900 928 954 1010 1043 1057 1092 1190 1242 1329 1347 1361 1386 1400 1417 2136 2146 2187 2456 2527 2727 2791 2998 3022", "structure_Å": "C1 0.00 0.00 4.72; H2 -0.90 0.36 4.13; H3 0.72 -0.37 3.96; H4 -0.33 -0.85 5.34; N5 0.56 1.05 5.52; C6 1.07 2.16 4.76; H7 1.92 1.82 4.09; H8 1.45 2.96 5.41; H9 0.31 2.57 4.06; Si10 0.58 0.95 7.25; H11 1.31 2.15 7.74; H12 -0.81 0.92 7.80; H13 1.26 -0.31 7.68"}}, "notes": ["SiH3N(CH3)2* has no energy on this layer, as no state was found in which both stay whole.", "Past the top further bonds part, to give N(CH3)2* + SiH* + 2 H*, so the path doesn't end at the equation's products.", "The two faces' tops are bound in unlike ways, so their difference includes a change of path."], "run_times": ["a search for a fragment's layers with the learned potential PET-MAD (132 atoms): 3,037 s on 16 vCPUs (AMD EPYC).", "anneals by molecular dynamics, and relaxations with a learned potential, and not DFT (128 atoms): 124 s on one shared H100.", "relaxations with a learned potential, and not DFT (128 atoms): 2 s on one shared H100.", "rev-vdW-DF2 relaxation of a slab in our DFT code, 4 runs (128 atoms): 249 to 654 s each on 16 vCPUs (AMD EPYC).", "rev-vdW-DF2 single point on a slab in our DFT code, with a search for lower electronic states, 4 runs (128 to 141 atoms): 83 to 866 s each on 16 vCPUs (AMD EPYC, Intel Xeon).", "a search for a fragment's poses with the learned potential PET-MAD (141 atoms): 1,764 s on 16 vCPUs (AMD EPYC).", "a search for a step's saddles with the learned potential PET-MAD (141 atoms): 5,428 s on 16 vCPUs (AMD EPYC).", "rev-vdW-DF2 search for a saddle and its ends in our DFT code, with the learned potential PET-MAD choosing the steps (141 atoms): 6,151 s on 16 vCPUs (Intel Xeon).", "r²SCAN+rVV10 single point on a slab in our DFT code, with a search for lower electronic states, 2 runs (128 to 141 atoms): 228 to 940 s each on 16 vCPUs (AMD EPYC, Intel Xeon).", "optB88-vdW single point on a slab in our DFT code, with a search for lower electronic states, 2 runs (128 to 141 atoms): 60 to 111 s each on 16 vCPUs (AMD EPYC, Intel Xeon).", "RPBE single point on a slab in our DFT code, with a search for lower electronic states, 2 runs (128 to 141 atoms): 65 to 107 s each on 16 vCPUs (Intel Xeon).", "rev-vdW-DF2 force constants of an adsorbate by finite differences in our DFT code, 3 runs (141 atoms): 731 to 2,907 s each on 16 vCPUs (Intel Xeon)."]}